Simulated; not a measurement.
{"formula": "HfMn5Al7", "space_group": "Imm2", "property": "magnetic moments under pressure", "method": {"name": "r²SCAN, from cells of slightly less and more volume with the shape and atoms relaxed, at 0 K", "program": "dft", "known_error": "In our tests of r²SCAN on three strongly magnetic metals, the net moment's fall with pressure was within 12% of the measured one in two of them, but three times too small in YFe₂, and in 29 crystals whose d ln m/d ln V was 1 or more, another meta-GGA found no magnetic order in half, and typically differed by a factor of two in the rest."}, "notes": ["r²SCAN can give V, Cr or Mn moments that are too large, or that the real metal lacks, and may then make it far too soft. In one test, on ten metals in which a third or more of the atoms were of those elements and had at least 1 μB, three bulk moduli were 24 to 43% below the measured ones, and the rest within 18%.", "The values leave out spin–orbit coupling.", "The remaining notes are on the crystal's structure and ground state.", "r²SCAN can give a metal moments that are too large, or that the real one lacks, and can choose the wrong order."], "caution": "The crystal's structure or ground state is in some doubt; see the notes after the results.", "structure": {"cell": {"a": 5.069, "b": 8.659, "c": 8.686}, "sites": [["Hf", "2a", 0, 0, 0], ["Mn", "2b", 0, 0.5, 0.2747], ["Mn", "8e", 0.2422, 0.2509, 0.7576], ["Al", "2a", 0, 0, 0.3424], ["Al", "2a", 0, 0, 0.6654], ["Al", "2b", 0, 0.5, 0.7279], ["Al", "4d", 0, 0.2982, 0.4973], ["Al", "4d", 0, 0.3417, 0.0181]], "relaxed_in": "r²SCAN", "starting_structure": "a calculated one from the Alexandria database"}, "values": {"log_moment_slope_with_log_volume": 1.65, "hydrostatic_bulk_modulus_GPa": 102}, "ground_state": {"method": "r²SCAN", "program": "dft", "energy_above_hull_meV_per_atom": 88, "magnetic_order": "antiferromagnetic"}, "notes_on_the_results": {"notes": ["With 2% less and more volume (steps of 0.02 in ln V), and the shape and atoms relaxed, in the same magnetic order, the pressure changes by +2.13 and −1.94 GPa, which is a bulk modulus of 102 GPa. Each 1% of volume changes a by 0.39%, b by 0.29% and c by 0.32%.", "The integral of the spin density's size, which is 1.19 μB per atom, changes by −3.33% when squeezed and by +3.26% when stretched, so d ln m/d ln V is 1.65.", "The remaining notes are on the crystal's structure and ground state.", "In its magnetic order, a distortion strains the crystal by up to 0.4% and shifts atoms by up to 0.02 Å, which is averaged out in the structure that is given."]}, "run_times": {"this_property": ["r²SCAN relaxation in a fixed cell, 7 runs (26 atoms, 240 k-points, spin-polarised): from 85 s (3 steps) to 2.6 min (5 steps) on 16 vCPUs, summing to 15 min."]}}